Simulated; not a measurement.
{"formula": "Er2CoGe2", "space_group": "C2/m", "property": "plasma frequency and Fermi velocity", "method": {"name": "r²SCAN", "program": "Our DFT code and BoltzTraP2 26.3.1", "known_error": "In our tests on 28 metals, its plasma frequencies missed the measured ones by 13% in the median and were mostly too high, most of all in the magnets Fe and FeSn, at 1.7 and 2.6 times the measured."}, "notes": ["BoltzTraP2 interpolated the bands from 2102 irreducible k-points. The sums over the Fermi surface are at 300 K, without spin–orbit coupling, averaged over magnetic domains. The plasma frequency is Drude's, unscreened. All electrons are taken to have one mean free path λ, which isn't calculated. Correlations that make electrons heavier are left out.", "These are the figures of the magnetic order that is given, and can change much with that order.", "The remaining notes are on the crystal's structure and ground state.", "Er is calculated as trivalent, with its 4f electrons held in the core, so their moment and levels are left out. Its PAW file is pslibrary's, regenerated with an added f projector that was set by agreement with VASP.", "r²SCAN puts the magnetic metals Cr, Fe and Co too low in energy beside many of their compounds, so one that has been made can seem unstable, most of all where that element is among its competing phases."], "caution": "The crystal's structure or ground state is in some doubt; see the notes after the results.", "values": {"plasma_frequency_eV": 1.97, "rms_fermi_velocity_1e5_m_per_s": 2.43, "resistivity_times_mean_free_path_1e-16_ohm_m2": 32.9, "lowest_plasma_frequency_eV": 1.73, "highest_plasma_frequency_eV": 2.09, "resistivity_times_mean_free_path_along_best_axis_1e-16_ohm_m2": 29.0, "resistivity_times_mean_free_path_along_worst_axis_1e-16_ohm_m2": 41.5}, "structure": {"cell": {"a": 10.3, "b": 4.139, "c": 10.07, "beta": 117.36}, "sites": [["Er", "4i", 0.0081, 0, 0.3334], ["Er", "4i", 0.1896, 0, 0.1158], ["Co", "4i", 0.2745, 0, 0.6589], ["Ge", "4i", 0.3434, 0, 0.4391], ["Ge", "4i", 0.4849, 0, 0.1206]], "relaxed_in": "r²SCAN", "starting_structure": "a calculated one from the Materials Project"}, "ground_state": {"method": "r²SCAN", "program": "our DFT code", "energy_above_hull_meV_per_atom": 15, "magnetic_order_without_4f_moments": "antiferromagnetic"}, "notes_on_the_results": {"notes": ["The plasma frequency is 2.09 eV along b, 2.08 at 4° from a and 1.73 at 4° from the normal to the ab plane, with a root mean square of 1.97. On their own k-mesh, these sums have 0.48 states per eV and atom at the Fermi level.", "The resistivity times λ is 29.0 × 10⁻¹⁶ Ω m² along a, 30.7 along b and 41.5 normal to the ab plane, with a harmonic mean of 32.9.", "The remaining notes are on the crystal's structure and ground state.", "DFT often gives a metal weak moments, outside its 4f shells, that the real one lacks, so this one's may not be real."]}, "run_times": {"this_property": ["Our DFT code, r²SCAN single point with band energies, 12 runs (20 atoms, 240 k-points, spin-polarised): from 2.1 min (bands at 122 k-points) to 3.6 min (bands at 320 k-points) on 16 vCPUs (AMD EPYC), summing to 35 min.", "BoltzTraP2, band interpolation and Boltzmann transport, 4 runs (20 atoms): from 3 s (18 bands, 122 irreducible k-points) to 25 s (20 bands, 2,102 irreducible k-points) on 4 vCPUs (AMD EPYC), summing to 40 s.", "Together these used 9.5 vCPU-hours."]}}